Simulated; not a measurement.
{"formula": "La2Au2Si3", "space_group": "Cmcm", "property": "plasma frequency and Fermi velocity", "method": {"name": "r²SCAN", "program": "The DFT code and BoltzTraP2 26.3.1", "known_error": "In our tests on 28 metals, its plasma frequencies missed the measured ones by 13% in the median and were mostly too high, most of all in the magnets Fe and FeSn, at 1.7 and 2.6 times the measured."}, "notes": ["BoltzTraP2 interpolated the bands from 2261 irreducible k-points. The sums over the Fermi surface are at 300 K, without spin–orbit coupling. The plasma frequency is Drude's, unscreened. All electrons are taken to have one mean free path λ, which isn't calculated. Correlations that make electrons heavier are left out."], "structure": {"cell": {"a": 4.548, "b": 18.678, "c": 6.997}, "sites": [["La", "4c", 0, 0.0523, 0.25], ["La", "4c", 0, 0.8428, 0.25], ["Au", "8f", 0, 0.3179, 0.5521], ["Si", "4c", 0, 0.2233, 0.25], ["Si", "8f", 0, 0.4445, 0.0789]], "relaxed_in": "r²SCAN", "starting_structure": "a calculated one from the Alexandria database"}, "values": {"plasma_frequency_eV": 2.53, "rms_fermi_velocity_1e5_m_per_s": 4.53, "resistivity_times_mean_free_path_1e-16_ohm_m2": 37.7, "lowest_plasma_frequency_eV": 1.7, "highest_plasma_frequency_eV": 3.05, "resistivity_times_mean_free_path_along_best_axis_1e-16_ohm_m2": 27.4, "resistivity_times_mean_free_path_along_worst_axis_1e-16_ohm_m2": 75.4}, "ground_state": {"method": "r²SCAN", "program": "dft", "energy_above_hull_meV_per_atom": 88, "magnetic_order": "none"}, "notes_on_the_results": {"notes": ["The plasma frequency is 3.05 eV along a, 2.65 along c and 1.70 along b, with a root mean square of 2.53. On their own k-mesh, these sums have 0.25 states per eV and atom at the Fermi level.", "The resistivity times λ is 27.4 × 10⁻¹⁶ Ω m² along a, 33.6 along c and 75.4 along b, with a harmonic mean of 37.7."]}, "run_times": {"this_property": ["r²SCAN single point with band energies, 10 runs (14 atoms, 162 k-points): from 12 s (bands at 62 k-points) to 67 s (bands at 1,131 k-points) on 16 vCPUs, summing to 5.2 min.", "BoltzTraP2, band interpolation and Boltzmann transport, 5 runs (14 atoms): from 2 s (6 bands, 62 irreducible k-points) to 25 s (7 bands, 2,261 irreducible k-points) on 4 vCPUs (Intel Xeon), summing to 39 s.", "Together these used 86 vCPU-minutes."]}}